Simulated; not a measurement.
{"formula": "Fr2RuBr6", "space_group": "Fm-3m", "property": "Mössbauer parameters", "of": {"nucleus": "99Ru"}, "method": {"name": "r²SCAN+rVV10", "program": "dft", "known_error": "In our tests its isomer shifts missed 11 measured ones by 0.06 mm/s on average, of a range of 1.9."}, "notes": ["The parameters are for atoms at rest. Velocities are for the γ ray of 89.4 keV. The coupling is eQVzz, for the excited level's tabulated quadrupole moment Q of +231 mb (Stone, IAEA, INDC(NDS)-0833, 2021).", "The hyperfine field rests on the calculated magnetic order, leaves out its orbital and dipolar parts, which can be as large, and isn't given as a value. In our tests on two oxides, with parallel spins, it was 0.9 and 2.9 times the measured one.", "The isomer shift is against Ru metal, from the density at the nucleus by a straight line that is fitted to the measured shifts of 11 sites. Four of those are complex ions, which we calculated in salts of our own choice. We haven't compared this nucleus's calculated couplings with measured ones.", "The gradients are those of the magnetic state, whose order, uneven filling of the orbitals or slight distortion can give a site a gradient or an asymmetry that the structure's symmetry forbids.", "The gradient at Ru depends on how its open d shell is filled, which spin–orbit coupling, left out here, can change. In our tests on four salts of Fe with nearly degenerate d orbitals, the splittings were mostly 1.6 to 3 times too large.", "The remaining notes are on the crystal's structure and ground state.", "Nearly all the compounds of Fr from which the hull is built are copies of like elements' compounds, so a missing competing phase is likelier than usual.", "Without a U, the gap in r²SCAN+rVV10 of a compound with moments on an open d shell can be several times too narrow.", "r²SCAN+rVV10 can choose the wrong magnetic order, or give one to a crystal that really has none."], "caution": "The crystal's structure or ground state is in some doubt; see the notes after the results.", "values": {"sites": {"Ru": {"isomer_shift_mm_per_s": -0.48, "quadrupole_coupling_mm_per_s": -1.55, "Vzz_1e21_V_per_m2": -20.1, "asymmetry": 0, "Vzz_axis": "along ⟨111⟩", "contact_hyperfine_field_T": null}}}, "structure": {"cell": {"a": 10.703}, "sites": [["Fr", "8c", 0.25, 0.25, 0.25], ["Ru", "4a", 0, 0, 0], ["Br", "24e", 0.2337, 0, 0]], "relaxed_in": "r²SCAN+rVV10", "starting_structure": "a guess, made by putting other elements into another crystal's structure, with its cell estimated from like compounds, by learned potentials and a fit to DFT's volumes"}, "ground_state": {"method": "r²SCAN+rVV10", "program": "dft", "energy_above_hull_meV_per_atom": 0, "magnetic_order": "ferromagnetic", "kind_of_order_is_decided_in_this_method": false}, "notes_on_the_results": {"notes": ["At Ru the calculation gives a contact hyperfine field of −31.1 T, counted as positive along the crystal's net spin moment.", "By Löwdin's projections, Ru's d orbitals hold 6.69 electrons, and dxy + dx²−y² − (dxz + dyz)/2 − dz² is −0.56, with z along the axis of Vzz. These counts move charge from anions to cations, so they compare only between sites with like neighbours, and to about 0.03 electron. A positive imbalance makes Vzz more positive, but uneven p orbitals, which aren't counted, often outweigh it.", "The structure's symmetry would allow no gradient at Ru, but the calculated crystal lies slightly off that symmetry, by too little to be shown.", "The remaining notes are on the crystal's structure and ground state.", "The ground state leaves out spin–orbit coupling, which is strong on Ru, and can change or remove the moments, and with them the order and any gap."]}, "run_times": {"this_property": ["r²SCAN+rVV10 single point with electric field gradients (9 atoms, 5×5×5 k-mesh, spin-polarised): 1.9 min on 4 vCPUs (Intel Xeon).", "r²SCAN+rVV10 single point (9 atoms, 5×5×5 k-mesh, spin-polarised): 3.0 min on 4 vCPUs (Intel Xeon).", "Together these used 20 vCPU-minutes."]}}